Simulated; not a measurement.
{"material": "amorphous Si₅₇Ta₄₃ oxynitride with 35% N", "family": "silicate, aluminate and oxynitride glasses", "design": {"Al": 0, "Mg": 0, "Sr": 0, "La": 0, "Y": 0, "Sc": 0, "Ta": 43, "Ti": 0, "nitrogen": 35}, "nominal_atomic_percent": {"Si": 19.76, "Ta": 14.9, "O": 42.47, "N": 22.87}, "method": "A learned potential (a NEP fitted to r²SCAN) cooled 16 melts of about 401 atoms from 3832 K at 7 K/ps in LAMMPS. Anions were kept from pairing in the melts, and any percentage of N in the name is of the anions. The densities and neighbours are the potential's, at 300 K, over the 16 that stayed amorphous. The mean coordination counts the anions around a cation, which lie within 2.1 Å of Si and 2.6 Å of Ta, or 0.1 Å more for nitrogen. The neighbours are counted in the same way. The rest are means over small cells, which the potential quenched faster. r²SCAN in the DFT code relaxed the atoms without spin, in a cell whose volume the potential had set, and HSE06 was run on the result. A gap lies between a cell's highest filled and lowest empty levels at Γ, so tail and defect states count. The formation energy is from the elements' crystals and O₂ and N₂ molecules, with no correction. The quench is many orders of magnitude faster than any real melt's, and the glass has no hydrogen or pores, so a deposited film may be denser or lighter. This composition may crystallise, unmix or lose nitrogen when it is really melted.", "check_against_measurements": {"summary": "This method's density was compared with 56 measurements on bulk silicate, aluminate and oxynitride glasses, of which 23 were new after the potential's last refit. It was 4% low on average and 11% low at worst, in the only glass with Ta, and a change between two glasses was off by 3.7% (root mean square). Only one glass had Ti, and every one with nitrogen also had Mg, Sr, Sc, Y or La. The number density is the same quantity over the known mean mass, so it has the same errors. No deposited film was compared, and nor was any gap, formation energy or coordination number.", "properties": {"density": {"bar": "met", "least_change_taken_as_resolved": "8%"}, "number density": {"bar": "met", "least_change_taken_as_resolved": "8%"}}}, "density_g_per_cm3": {"mean": 4.911, "standard_error": 0.023}, "atoms_per_nm3": {"mean": 69.575, "standard_error": 0.322}, "mean_coordination": {"mean": 4.467, "standard_error": 0.011}, "formation_energy_ev_per_atom": {"mean": -2.142, "standard_error": 0.009}, "r2scan_gap_ev": {"mean": 2.779, "standard_error": 0.092}, "hse06_gap_ev": {"mean": 3.659, "standard_error": 0.096}, "each_glass_density_g_per_cm3": [4.986, 5.104, 5.001, 4.805, 4.858, 4.8, 4.92, 4.78, 4.956, 5.028, 4.791, 4.914, 4.917, 4.841, 4.933, 4.947], "neighbours": {"Si": {"O": {"number": 2.457, "distance_angstrom": 1.636}, "N": {"number": 1.545, "distance_angstrom": 1.726}}, "Ta": {"O": {"number": 2.752, "distance_angstrom": 1.986}, "N": {"number": 2.332, "distance_angstrom": 2.027}}}, "small_cells": {"asked": 6, "relaxed": 6, "with_hse06": 6, "whose_relaxation_ended_early": 0, "with_crystalline_order": 0}, "run_times": ["a learned potential's quench at 7 K/ps in LAMMPS, 4 melts to a run, 4 runs (398 to 401 atoms): 3,005 to 3,061 s each on 4 vCPUs (Intel Xeon).", "a learned potential's quench of 6 small cells in LAMMPS (78 atoms): 261 s on 4 vCPUs (AMD EPYC).", "r²SCAN relaxation, 6 runs (78 to 81 atoms): 46 to 140 s each on 16 vCPUs (AMD EPYC, Intel Xeon).", "r²SCAN single point, 6 runs (78 to 81 atoms): 5 to 15 s each on 16 vCPUs (AMD EPYC, Intel Xeon).", "HSE06 single point, 6 runs (78 to 81 atoms): 18 to 31 s each on 16 vCPUs (AMD EPYC, Intel Xeon)."]}